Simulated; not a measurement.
{"formula": "AgMnTe2", "space_group": "P1", "property": "magnetic ground state among collinear orders", "method": {"name": "r²SCAN+rVV10", "program": "dft", "known_error": "On metals of V to Ni other than oxides and halides in our tests, it told rightly whether a magnet has a net moment or is an antiferromagnet in 82 of 96, made strong magnets' net moments 14% too large on average, and gave moments to 13 of 22 that have no magnetic order. Its competing phases and elements may have used any of our builds. Put on one zero, their energies agreed within 0.13 meV per atom in nine of ten, but about one magnetic run in fifty ended in another state."}, "notes": ["The moments are spins alone, and a site's is that within a sphere whose radius is about 0.4 of its atom's shortest bond.", "A label such as Mn1 counts that element's sites, in the structure's order.", "The values with spin–orbit coupling rest on a further run, with no atom moved and the spins started along c. All the others leave it out.", "The polarisation is averaged over about 0.1 eV.", "Moments that are too large can reverse the polarisation's sign, as they do in iron.", "r²SCAN+rVV10 can give a metal moments that are too large, or that the real one lacks, and can choose the wrong order."], "caution": "Some of these results are doubtful; see the notes after them.", "structure": {"cell": {"a": 3.891, "b": 8.009, "c": 7.335, "alpha": 104.88, "beta": 104.61, "gamma": 87.31}, "sites": [["Ag", "1a", 0, 0, 0], ["Ag", "1a", 0.1398, 0.5052, 0.4261], ["Mn", "1a", -0.2055, 0.8519, 0.5703], ["Mn", "1a", 0.2122, 1.1573, 0.4628], ["Te", "1a", -0.1629, 0.2117, 0.7328], ["Te", "1a", 0.1666, 0.8071, 0.2893], ["Te", "1a", 0.4069, 0.7321, 0.7816], ["Te", "1a", 0.5937, 0.2621, 0.2368]], "relaxed_in": "r²SCAN+rVV10", "starting_structure": "a calculated one from the Alexandria database"}, "values": {"magnetic_order": "ferrimagnetic", "kind_of_order_is_decided_in_this_method": true, "net_moment_μB_per_formula_unit": 0.0, "site_moments_μB": {"Mn1": 3.96, "Mn2": -3.89, "Te1": 0.11, "Te2": -0.1, "Te3": -0.13, "Te4": 0.1}, "spin_polarisation_at_fermi_level_percent": 3, "with_spin_orbit": {"sizes_of_spin_moments_μB": {"Mn": 3.93}}, "without_it_on_the_same_k_points": {"sizes_of_spin_moments_μB": {"Mn": 3.92}}, "list_of_orders": [{"order": "the ground state's order (spins opposed in all of the Mn1–Mn2 pairs at 3.36 Å, all at 5.63 Å and all at 6.19 Å)", "energy_meV_per_magnetic_atom": -97}, {"order": "spins opposed in all of the Mn1–Mn2 pairs at 3.36 Å, all at 5.63 Å and none at 6.19 Å", "energy_meV_per_magnetic_atom": -78}, {"order": "spins opposed in all of the Mn1–Mn2 pairs at 3.36 Å, none at 5.63 Å and none at 6.19 Å", "energy_meV_per_magnetic_atom": -64}, {"order": "spins opposed in half of the Mn1–Mn2 pairs at 3.36 Å, none at 5.63 Å and none at 6.19 Å", "energy_meV_per_magnetic_atom": -59}, {"order": "parallel spins", "energy_meV_per_magnetic_atom": 0}]}, "ground_state": {"method": "r²SCAN+rVV10", "program": "dft", "energy_above_hull_meV_per_atom": 70}, "notes_on_the_results": {"notes": ["By their coarse meshes of k-points, the list's energies can be several meV off.", "The crystal's relaxation moved far from the starting structure.", "Spins are opposed in all of the Mn1–Mn2 pairs at 3.36 Å and in none of the Mn1–Mn1 pairs at 3.89 Å.", "This is the lowest state found from 29 collinear starts. The list's distances and energies, per Mn, are from rougher runs with fewer k-points, on one structure close to the final one. With the two compared states relaxed and with the full k-points, this state lies 77 meV per Mn below parallel spins. The list leaves out further states, from −52 up."]}}